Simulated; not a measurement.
{"fragment": "OH", "formula": "HO", "face": "tetragonal MoSi₂(110)", "about": "Part of a network of reactions for the thermal atomic layer deposition of MoSi2 on itself. The slab was cut from the crystal at rev-vdW-DF2's lattice (a = 3.215, c = 7.867 Å), and is 6.8 Å thick, with its lowest 50% of atoms held and Mo and Si outermost. In rev-vdW-DF2 its surface energy is 8% above that of the lowest face that was tried, (112), at chemical potentials midway between those of the film's equilibria with its two neighbouring solids. In rev-vdW-DF2's tests of this slab with Cl, CO and an adatom, a finer k-mesh than the energies' moved an energy of adsorption by up to 0.005 eV (0.2%), a wider cell (where the site was the same) by 0.007 eV (0.3%), and more held layers by 0.04 eV (2.1%), where the percentages are of those energies' mean size. The film is taken to be this form of the crystal, though it may grow in another, or be amorphous.", "method": "Plane-wave PAW DFT. rev-vdW-DF2 made the structures and vibrations, from starts that learned potentials proposed, and r²SCAN+rVV10, optB88-vdW and RPBE are single points on those structures. optB88-vdW is close kin to rev-vdW-DF2, so their agreement shows little, and RPBE has no dispersion, so it binds large fragments too weakly. A star marks what is adsorbed. Each fragment is alone in its cell on a clean face, where a film that grows is crowded and rough. Energies are electronic, with no zero-point energy unless they say so. The slab is Mo28Si56, with its lowest 42 atoms held, in a cell of 1.25 nm² by 22.5 Å, with a dipole correction. Its k-mesh is 2×2 shifted for structures and 3×3 for energies, which are extrapolated from a Gaussian smearing of 0.2 eV. Each energy had a search for lower electronic states. rev-vdW-DF2's also tested for a magnet, and the other methods have spin only where it found one. Free molecules and solids were relaxed in rev-vdW-DF2 too, in cells and meshes of their own, and each method has one cutoff for them and the slab. Atoms count as bonded within 1.22 times the sum of their covalent radii plus 0.1 Å, and hollows of different stacking aren't told apart. Wavenumbers are with the slab held still, so by the reduced mass the stretch of a bond to one of its atoms is too low, by up to about half where that atom is much the lighter.", "search": "The learned potential PET-MAD relaxed 32 starts, which were made by docking it at random sites. It then tried 16 changes to the lowest. Another learned potential relaxed 48 more starts. DFT relaxed 3 of the proposed structures.", "known_errors": ["Against 9 binding energies of H, O and small molecules on Ru, Rh and Ir, derived from measurements, the mean absolute error was 0.33 eV (29% of the mean size) in rev-vdW-DF2, 0.49 (43%) in r²SCAN+rVV10, 0.33 (29%) in optB88-vdW and 0.29 (25%) in RPBE. In rev-vdW-DF2, all of them were too strong. RPBE's error is mostly that of NH₃ and two alkanes, which it binds too weakly or not at all. In rev-vdW-DF2, 7 differences between them of over 0.2 eV (0.61 on average) were 25% off, and 100% had the right sign. So rev-vdW-DF2 missed our pass mark (0.2 eV and 25%, with differences under 50% off and 85% right in sign). Trends between faces are barely tested. No measured case had a halogen, a precursor or a large ligand, or was on Mo or a compound.", "A random 75 early fragments were searched again, about three times as hard and from another seed. In rev-vdW-DF2 that found a state over 0.1 eV lower (3% of a mean formation energy) in 6 of them, by at most 0.8 eV. The larger ones among them had had about 50 to 65 starts on PET-MAD, where later ones have 112."], "formation_energy_eV": {"reaction": "H2O(g) → OH* + 0.5 H2(g)", "rev-vdW-DF2": -0.86, "r²SCAN+rVV10": -0.91, "optB88-vdW": -0.91, "RPBE": -0.41, "range": "0.50 eV, 65% of their mean size (0.05 eV without RPBE)", "signs": "agree"}, "in_rev-vdW-DF2": {"bonded": "O to 1 Mo and 1 Si", "bonds_to_the_slab_Å": {"O1–Si(s)": [1.79], "O1–Mo(s)": [2.34]}, "own_bonds_Å": {"O1–H2": 0.98}, "bader_charge_e": -0.8, "bader_charges_e": {"O1": -1.34, "H2": 0.54}, "work_function_eV": {"clean": 4.45, "with_it": 4.37}, "d_band_centre_of_the_bonded_atoms_when_clean_eV": -0.11, "largest_move_of_a_slab_atom_Å": 0.2, "wavenumbers_cm-1": "218 235 471 648 833 3504", "poses_and_their_eV_above_it_on_the_structures_mesh": [["O to 1 Mo and 1 Si", 0.0], ["O to 1 Mo and 1 Si", 0.13], ["O to 1 Mo", 0.23]], "structure_Å": "O1 0.00 0.00 1.57; H2 0.78 0.33 2.08; Si(s) -0.29 1.02 0.13; Mo(s) 0.57 -1.59 -0.05"}, "run_times": ["a search for a fragment's poses with the learned potential PET-MAD (86 atoms): 141 s on 16 vCPUs (Intel Xeon).", "relaxations with a learned potential, and not DFT (86 atoms): 4 s on one shared H100.", "rev-vdW-DF2 relaxation of a slab, 4 runs (84 to 86 atoms): 23 to 161 s each on 16 vCPUs (AMD EPYC, Intel Xeon).", "rev-vdW-DF2 single point on a slab, with a search for lower electronic states, 3 runs (84 to 86 atoms): 35 to 529 s each on 16 vCPUs (AMD EPYC, Intel Xeon).", "r²SCAN+rVV10 single point on a slab, with a search for lower electronic states, 2 runs (84 to 86 atoms): 206 to 251 s each on 16 vCPUs (Intel Xeon).", "optB88-vdW single point on a slab, with a search for lower electronic states, 2 runs (84 to 86 atoms): 41 to 63 s each on 16 vCPUs (AMD EPYC, Intel Xeon).", "RPBE single point on a slab, with a search for lower electronic states, 2 runs (84 to 86 atoms): 80 to 101 s each on 16 vCPUs (Intel Xeon).", "rev-vdW-DF2 force constants of an adsorbate by finite differences in the DFT code (86 atoms): 174 s on 16 vCPUs (AMD EPYC)."]}